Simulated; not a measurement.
{"formula": "Y2Cu2Ga3", "space_group": "C2/m", "property": "optical response and colour of a metal", "method": {"name": "r²SCAN", "program": "dft", "known_error": "In our tests on 21 metals, its reflectance near 633 nm missed the measured one by 4 percentage points in the median, but by 19 to 28 in copper, TiN and AuAl₂, and in an earlier test by 38 in VN."}, "notes": ["The spectrum is that of independent particles, without local fields or spin–orbit coupling. The free electrons' damping isn't calculated, but taken as 0.1 eV. The transitions between bands are smeared by 0.1 eV, and their lifetimes, which would smooth peaks and dips, are left out.", "A reflectance is a flat surface's at normal incidence, and the colour is that of its mirror reflection in daylight. They and ε are means over polarisations. The film is free-standing and has that mean ε, and the sunlight is AM1.5G. The sphere is far smaller than the wavelength, and a value for a range is a mean over photon energy.", "r²SCAN puts the filled d bands of Cu too high, so any transitions from them begin too low, in a true metal by some tenths of an eV.", "The lowest plasmon is taken as the first energy at which ε₁ rises through zero with an ε₂ under 2, or under 5 if that zero is sharp. The strongest peak of energy loss can lie far higher. Over 8 eV ε₁ often grazes zero, so the plasmon can be many eV wide, and another zero could have counted. Its energy hasn't been tested against measurement."], "structure": {"cell": {"a": 10.23, "b": 4.185, "c": 6.521, "beta": 114.75}, "sites": [["Y", "4i", 0.3498, 0, 0.2227], ["Cu", "4i", 0.3561, 0, 0.7542], ["Ga", "2a", 0, 0, 0], ["Ga", "4i", 0.1056, 0, 0.4333]], "relaxed_in": "r²SCAN", "starting_structure": "a calculated one from the Alexandria database"}, "values": {"unscreened_plasma_energy_of_free_electrons_eV": 3.75, "least_unscreened_plasma_energy_over_polarisations_eV": 3.24, "polarisation_of_plasmon_and_onset": "in the direction in which the crystal conducts best", "lowest_plasmon_eV": 14.04, "interband_onset_eV": null, "reflectance_percent": {"450 nm": 48, "550 nm": 52, "633 nm": 55, "650 nm": 56}, "permittivity_at_633_nm": {"ε1": -3.7, "ε2": 19}, "interband_ε2": {"0.5 eV": 60, "0.75 eV": 47, "1 eV": 40, "1.25 eV": 32, "1.5 eV": 24, "2 eV": 18, "3 eV": 13, "5 eV": 8.4}, "plasmonic_quality_−ε1/ε2_at_633_nm": 0.2, "colour_CIELAB": {"L*": 77, "a*": 2, "b*": 4, "C*": 4}, "sunlight_absorbed_by_an_opaque_piece_percent": 41, "daylight_through_a_10_nm_film_percent": 27, "width_of_hyperbolic_range_eV": 0.0, "absorption_of_a_small_sphere_in_water_um2_per_um3": {"400 to 700 nm": 16, "700 to 1350 nm": 5.5}, "mean_interband_ε2_from_800_to_2500_nm": 39}, "ground_state": {"method": "r²SCAN", "program": "dft", "energy_above_hull_meV_per_atom": 75, "magnetic_order": "none"}, "notes_on_the_results": {"notes": ["The free electrons' plasma energy is 3.75 eV (4.2 along a, 3.7 along b and 3.2 perpendicular to the ab plane). The plasmon is given for light polarised in the direction in which the crystal conducts best. That polarisation's ε₁ first rises through zero at 2.40 eV, but with an ε₂ of 12 that is too damped to count as a plasmon. The lowest zero that is sharp, or has little loss, is the plasmon at 14.04 eV.", "For light polarised in the direction in which the crystal conducts best, the ε₂ of the transitions between bands is already over 1 at 0.3 eV, the lowest energy that is looked at, so no onset is given. A clear window, in which it stays under 1 just above the plasmon, is looked for only where the plasmon lies under 5 eV.", "At 633 nm, by axis, ε is −9.0 + 23i at 55° from a, −3.3 + 21i along b and 1.2 + 13i at 31° from c. Depending on the polarisation, the reflectance runs from 45 to 64%, a contrast of 20 points by the unrounded values.", "The absorption of a small sphere of it in water has no strong, clear peak between 0.5 and 5 eV, but rises to 65 μm² per μm³ by 5 eV. The sphere's plasmon needs ε₁ near −3.5 and a small ε₂.", "From 1.86 eV to 4.24 eV, ε₁ is negative for one polarisation and positive for another, and that is the widest of several such stretches. But to count as hyperbolic it has to be larger in size than ε₂ in both, and no such range is 0.05 eV wide. Within that stretch it comes nearest at 2.68 eV, where ε is −6.3 + 16i at 53° from c and 4.6 + 14i at 29° from a.", "The remaining notes are on the crystal's structure and ground state.", "Another structure of this formula, one from Alexandria in space group Cmcm, lies 41 meV per atom below the crystal."]}, "run_times": {"this_property": ["r²SCAN single point with independent-particle optics (7 atoms, 525 k-points, 99 bands, k·p interpolation between the k-points): 2.4 min on 4 vCPUs (Intel Xeon)."]}}